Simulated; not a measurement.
{"formula": "Na6P4O10·4H2O", "space_group": "P-1", "property": "effective masses", "method": {"name": "r²SCAN without spin–orbit coupling or phonons, as the bare bands' conductivity masses, averaged over each edge's carriers at 300 K", "program": "The DFT code and BoltzTraP2 26.3.1"}, "notes": ["A carrier's mass is the harmonic mean over directions.", "The distance to the next band is the least at one k-point, among the states within 0.1 eV of the edge.", "Values are capped at 50 mₑ. A heavier mass is only rough, and the interpolation's noise can make it far too light.", "Coordinates of k are in the reciprocal axes of the conventional cell.", "The remaining notes are on the crystal's structure and ground state.", "The gap in r²SCAN is typically 20 to 30% too narrow, by our tests."], "caution": "Some of these results are doubtful; see the notes after them.", "structure": {"cell": {"a": 5.982, "b": 6.149, "c": 11.376, "alpha": 99.1, "beta": 95.97, "gamma": 117.62}, "sites": [["Na", "2i", 0.0766, 0.1739, 0.3802], ["Na", "2i", 0.2727, 0.3062, 0.081], ["Na", "2i", 0.3323, 0.491, 0.6451], ["H", "2i", 0.0921, 0.3694, 0.8535], ["H", "2i", 0.2236, 0.8042, 0.0137], ["H", "2i", 0.2399, 0.8924, 0.8893], ["H", "2i", 0.2533, 0.2314, 0.8254], ["P", "2i", 0.3423, 0.8342, 0.4293], ["P", "2i", 0.4067, 0.9249, 0.2513], ["O", "2i", 0.084, 0.8172, 0.443], ["O", "2i", 0.1822, 0.9039, 0.9661], ["O", "2i", 0.2345, 0.679, 0.1558], ["O", "2i", 0.2687, 0.3961, 0.8581], ["O", "2i", 0.3054, 0.9748, 0.7468], ["O", "2i", 0.3289, 0.1279, 0.2479], ["O", "2i", 0.3707, 0.6054, 0.4428]], "relaxed_in": "r²SCAN", "starting_structure": "a calculated one from the Materials Project"}, "values": {"electron_mass_mₑ": 4.9, "electron_masses_by_direction_mₑ": {"at 18° from the normal to the ab plane": 1.9, "at 9° from b": 21, "at 28° from the normal to the bc plane": 44}, "electron_density_of_states_mass_mₑ": 8.1, "effective_density_of_conduction_states_at_300_K_per_cm3": 5.8e+20, "conduction_bottom_at": "zone-boundary point k = (0, 0, 0.5)", "distance_to_the_next_conduction_band_eV": 0.53, "hole_mass_mₑ": 6.4, "hole_masses_by_direction_mₑ": {"at 2° from c": 2.6, "at 17° from [110]": 13, "at 2° from [1−10]": "over 50"}, "hole_density_of_states_mass_mₑ": 10, "effective_density_of_valence_states_at_300_K_per_cm3": 8.1e+20, "valence_top_at": "zone-boundary point k = (0, 0, 0.5)", "distance_to_the_next_valence_band_eV": 1.11}, "ground_state": {"method": "r²SCAN", "program": "dft", "energy_above_hull_meV_per_atom": 72, "magnetic_order": "none"}, "notes_on_the_results": {"notes": ["Holes, whose edge lies at the zone-boundary point k = (0, 0, 0.5): 2.61 mₑ at 2° from c, 12.8 at 17° from [110] and 120 at 2° from [1−10], with a harmonic mean of 6.39. Their density-of-states mass, with all bands and valleys, is 10.1 mₑ. At the edge's own wavevector, the next band lies 1.31 eV lower. Among the states within 0.1 eV of the edge, that vertical distance falls to about 1.11 eV."], "on_the_method": {"known_error": "We have no test on bands as narrow as its electrons' and holes', whose masses depend strongly on the functional, and whose real carriers often hop as small polarons."}}, "run_times": {"this_property": ["r²SCAN single point with band energies, 6 runs (32 atoms, 32 k-points): from 8 s (bands at 1 k-point) to 42 s (bands at 320 k-points) on 16 vCPUs (AMD EPYC), summing to 2.3 min.", "BoltzTraP2, band interpolation and Boltzmann transport (32 atoms, 3 bands, 537 irreducible k-points): 6 s on 4 vCPUs (AMD EPYC).", "Together these used 37 vCPU-minutes."]}}